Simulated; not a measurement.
{"material": "Hf0.5Zr0.5O2 with Ba on 6.25% of the cation sites and compensating vacancies on 3.12% of the O sites, as a (001) film at -2% biaxial strain", "series": ["Hf0.5Zr0.5O2 with n Ba on cation sites and n anion vacancies, in a cell of 32 formula units, as a (001) film at -2% strain: the number n changes", "Hf0.5Zr0.5O2 with 2 X on cation sites and 2 anion vacancies, in a cell of 32 formula units, as a (001) film at -2% strain: the element X changes", "Hf0.5Zr0.5O2 with 2 Ba on cation sites and 2 anion vacancies, in a cell of 32 formula units, as a (001) film: the strain changes", "Fluorite oxides with 2 Ba on cation sites and 2 anion vacancies, in a cell of 32 formula units, as a (001) film at -2% strain: the host changes"], "method": "Plane-wave PAW DFT in our DFT code, with static nuclei, in a neutral periodic cell of 32 formula units, Hf15Zr15Ba2O62. Structures were searched with the learned potential PET-MAD, which also proposed the steps, and relaxed on r²SCAN+rVV10's forces at the k-point (¼, ¼, ¼). Values in r²SCAN, PBEsol and LDA are each relaxed again in that functional, on its own lattice, and HSE06's are single points on the r²SCAN+rVV10 structures. Energies, gaps and charges are taken on four k-points that include Γ, after a search for lower electronic states, which also tries spin in the main method, and in the others if the gap is narrow. A gap is between the last filled and the first empty level there, a defect's included. The smooth cutoff is centred at 570 eV, or 510 eV in HSE06. The film is a bulk cell with no surfaces, whose plane is held at this strain from the same composition's stress-free polar phase (positive is tensile). It can stretch and shear out of that plane. The polar phase's long axis is a, its polar and spacer layers alternate along b, and its polar axis is c. Space groups are those of the pure oxides. Each phase was tested for a plateau by relaxing its atoms further, towards 0.001 eV/Å, and then its cell if they moved, and any fall of over 0.5 meV per formula unit was kept. The cations are in one fixed quasi-random arrangement. Coordinations are Hoppe's effective ones, with their weighted bond lengths. PET-MAD tried each compensating vacancy or guest anion on each site in turn, separately in each stress-free phase. With several such vacancies that reaches only a few of their arrangements, so a phase's lowest one may lie several to tens of meV per formula unit under the one that is given. The search for the tetragonal phase leans against forms in which Hf and Zr lose their eighth bond, and of two searches for a sevenfold phase, one that keeps it whole is preferred to one that half collapses. Each rival phase is clamped to the same plane, in the lowest of the orientations that fit it best. The polar phase has the film's named orientation, and is listed again in its own lowest one, which is the fair match for its rivals. Lattices are in the first one's axes. The orientations that are tried follow the pure phase's shape and symmetry, so with dopants or vacancies an untried one can lie lower. The other methods keep the main one's orientations, which needn't be their lowest, as the functionals differ in how far they favour a denser one. A phase that wasn't found may last in an orientation that fits less well. Two cells' levels are lined up by the mean electrostatic potential at their O atoms. There is no vibrational, surface or interface energy.", "known_errors": ["The checks against measurements give mean differences, for r²SCAN+rVV10 unless another method is named. Our marks were set beforehand. A value's is in brackets, and changes between compositions or stresses have to be within 50% of their size, with 80% going the right way.", "The polar phase's lattice constants, against measured ones of HfO2 with Ce, Y or Zr and of ZrO2: 0.6% off on 16 values (mark 1%). This met our marks.", "The HSE06 gap, against a film of Hf0.5Zr0.5O2: 6% too high on 1 value (mark 10%). This met our marks.", "The tetragonal phase's energy over the monoclinic's at 0 K, against the heats of that change in hot HfO2 and ZrO2: 28% too high on 2 values (mark 30%); the change is 98% off. This missed our marks.", "Whether the dopants with which one lab found a high remanent polarisation (Y, La, Sr, Ba, Nd, Sm and Er) favour polar over monoclinic HfO2, at 6.25%, more than those with a low one (Al, Ga, In, Mg, Co and Ni): 42 of 42 pairs go the right way. This met our marks. The order within either group wasn't tested.", "Which way HfO2's phases move with more Y, Sr, Ba, Mg or Ce, against experiment: 5 of 6 go the right way. This met our marks. The wrong one is Mg's.", "Other dopants weren't checked, nor the effects of vacancies or strain.", "VASP's r²SCAN+rVV10 differs by 6% on 23 energies (of 36 meV per formula unit on average).", "In undoped crystals, on 33 energies (of 47 meV per formula unit on average), the differences from the RPA are 6% for r²SCAN+rVV10, 33% for r²SCAN, 13% for PBEsol, 35% for LDA and 50% for HSE06.", "A doped cell's stress-free phases are searched twice, the second time harder. So a lower form may remain.", "Another quasi-random arrangement of the dopants changed 84 energies between phases by 24% on average, and 28 meV per formula unit at most."], "doubts": ["Some of these results are doubtful; see the notes after them."], "energy_over_the_polar_phase_meV_per_formula_unit": {"monoclinic (P2₁/c)": {"r²SCAN+rVV10": -7.7, "r²SCAN": -20.0, "PBEsol": -20.0, "LDA": -8.8, "HSE06": -25.7, "methods_agree_on_the_sign": "yes"}, "antipolar orthorhombic (Pbca)": {"r²SCAN+rVV10": -54.3, "r²SCAN": -50.3, "PBEsol": -49.6, "LDA": -52.6, "HSE06": -53.7, "methods_agree_on_the_sign": "yes"}, "tetragonal (P4₂/nmc)": {"r²SCAN+rVV10": 3.9, "r²SCAN": 2.5, "PBEsol": -4.3, "LDA": -9.8, "HSE06": -6.0, "methods_agree_on_the_sign": "no"}, "best-oriented polar": {"r²SCAN+rVV10": -22.2, "r²SCAN": -21.4, "PBEsol": -21.5, "LDA": -22.6, "HSE06": -26.3, "methods_agree_on_the_sign": "yes"}}, "lowest_of_these": {"r²SCAN+rVV10": "antipolar", "r²SCAN": "antipolar", "PBEsol": "antipolar", "LDA": "antipolar", "HSE06": "antipolar"}, "changes": {"from": "Hf0.5Zr0.5O2 with Ba on 6.25% of the cation sites and compensating vacancies on 3.12% of the O sites, as a (001) film at 0% biaxial strain", "the monoclinic (P2₁/c) phase's energy over that of the polar phase in the film's named orientation, in meV per formula unit": {"r²SCAN+rVV10": 2.8, "r²SCAN": 1.9, "PBEsol": 4.0, "LDA": 4.9, "HSE06": 2.7, "methods_agree_on_the_sign": "too close to tell"}, "the antipolar orthorhombic (Pbca) phase's energy over that of the polar phase in the film's named orientation, in meV per formula unit": {"r²SCAN+rVV10": -29.5, "r²SCAN": -28.2, "PBEsol": -28.1, "LDA": -29.8, "HSE06": -32.5, "methods_agree_on_the_sign": "yes"}, "the tetragonal (P4₂/nmc) phase's energy over that of the polar phase in the film's named orientation, in meV per formula unit": {"r²SCAN+rVV10": -11.9, "r²SCAN": -11.4, "PBEsol": -12.7, "LDA": -13.9, "HSE06": -14.9, "methods_agree_on_the_sign": "yes", "note": "In the other case the tetragonal cell has lost many of its eighth bonds."}, "the best-oriented polar phase's energy over that of the polar phase in the film's named orientation, in meV per formula unit": {"r²SCAN+rVV10": -22.2, "r²SCAN": -21.4, "PBEsol": -21.5, "LDA": -22.6, "HSE06": -26.3, "methods_agree_on_the_sign": "yes"}, "the polar phase's gap, in eV": {"r²SCAN+rVV10": 0.05, "r²SCAN": 0.06, "PBEsol": 0.05, "LDA": 0.04, "HSE06": 0.07, "methods_agree_on_the_sign": "yes"}, "the polar phase's last filled and first empty levels, in eV": {"HSE06": [0.07, 0.14]}}, "phases": {"polar orthorhombic (Pca2₁)": {"search": "PET-MAD relaxed 17 starts, of which 17 kept this phase, and r²SCAN+rVV10 refined 1.", "r²SCAN+rVV10": {"a_b_c_A": [5.191, 4.934, 5.19], "angles_deg": [90.2, 90.1, 90.0], "volume_per_cation_site_A3": 33.24, "by_element": {"Ba": {"coordination": 6.7, "bond_A": 2.591, "bader_charge_e": 1.52}, "Hf": {"coordination": 6.6, "bond_A": 2.112, "bader_charge_e": 2.71}, "Zr": {"coordination": 6.5, "bond_A": 2.125, "bader_charge_e": 2.67}, "O": {"coordination": 3.2, "bond_A": 2.119, "bader_charge_e": -1.35}}, "mean_anion_shifts_from_fluorite_A": {"tetragonal_along_a": 0.345, "polar_along_c": 0.315, "antipolar_along_c": 0.32}, "mean_stress_in_the_plane_GPa": -8.6, "rms_shift_from_the_pure_phase_A": 0.21}, "r²SCAN": {"a_b_c_A": [5.206, 4.95, 5.205], "angles_deg": [90.1, 90.1, 90.0]}, "PBEsol": {"a_b_c_A": [5.18, 4.932, 5.185], "angles_deg": [90.1, 90.1, 90.0]}, "LDA": {"a_b_c_A": [5.136, 4.892, 5.142], "angles_deg": [90.2, 90.1, 90.0]}, "gap_eV": {"r²SCAN+rVV10": 4.3, "r²SCAN": 4.33, "PBEsol": 3.77, "LDA": 3.75, "HSE06": 5.39}, "lowest_sites_found": [{"what": "anion vacancy", "bonded_sites": ["Ba", "Hf", "Zr"], "nearest_dopant_A": 2.0, "nearest_vacancy_A": 6.9}, {"what": "anion vacancy", "bonded_sites": ["Ba", "Hf", "Zr"], "nearest_dopant_A": 2.0, "nearest_vacancy_A": 6.9}]}, "monoclinic (P2₁/c)": {"search": "PET-MAD relaxed 18 starts, of which 18 kept this phase, and r²SCAN+rVV10 refined 2.", "r²SCAN+rVV10": {"a_b_c_A": [5.191, 4.934, 5.36], "angles_deg": [97.2, 90.0, 90.0], "volume_per_cation_site_A3": 34.05, "by_element": {"Ba": {"coordination": 5.9, "bond_A": 2.566, "bader_charge_e": 1.53}, "Hf": {"coordination": 6.5, "bond_A": 2.107, "bader_charge_e": 2.71}, "Zr": {"coordination": 6.4, "bond_A": 2.119, "bader_charge_e": 2.66}, "O": {"coordination": 3.2, "bond_A": 2.115, "bader_charge_e": -1.35}}, "mean_stress_in_the_plane_GPa": -8.3}, "r²SCAN": {"a_b_c_A": [5.206, 4.95, 5.393], "angles_deg": [97.4, 90.0, 90.0]}, "PBEsol": {"a_b_c_A": [5.18, 4.932, 5.372], "angles_deg": [97.6, 90.0, 90.0]}, "LDA": {"a_b_c_A": [5.136, 4.892, 5.317], "angles_deg": [97.5, 90.0, 90.0]}, "gap_eV": {"r²SCAN+rVV10": 4.35, "r²SCAN": 4.37, "PBEsol": 3.83, "LDA": 3.81, "HSE06": 5.44}, "last_filled_and_first_empty_levels'_shifts_from_the_polar_phase_eV": {"HSE06": [-0.11, -0.05]}, "lowest_sites_found": [{"what": "anion vacancy", "bonded_sites": ["Ba", "Hf", "Zr"], "nearest_dopant_A": 2.0, "nearest_vacancy_A": 7.3}, {"what": "anion vacancy", "bonded_sites": ["Ba", "Hf", "Zr"], "nearest_dopant_A": 2.0, "nearest_vacancy_A": 7.3}]}, "antipolar orthorhombic (Pbca)": {"search": "PET-MAD relaxed 18 starts, of which 18 kept this phase, and r²SCAN+rVV10 refined 1.", "r²SCAN+rVV10": {"a_b_c_A": [5.191, 4.934, 5.296], "angles_deg": [90.0, 89.6, 90.0], "volume_per_cation_site_A3": 33.91, "by_element": {"Ba": {"coordination": 7.1, "bond_A": 2.639, "bader_charge_e": 1.54}, "Hf": {"coordination": 6.6, "bond_A": 2.125, "bader_charge_e": 2.72}, "Zr": {"coordination": 6.5, "bond_A": 2.142, "bader_charge_e": 2.67}, "O": {"coordination": 3.2, "bond_A": 2.133, "bader_charge_e": -1.35}}, "mean_stress_in_the_plane_GPa": 0.0}, "r²SCAN": {"a_b_c_A": [5.206, 4.95, 5.308], "angles_deg": [90.0, 89.5, 90.0]}, "PBEsol": {"a_b_c_A": [5.18, 4.932, 5.288], "angles_deg": [90.0, 89.6, 90.0]}, "LDA": {"a_b_c_A": [5.136, 4.892, 5.245], "angles_deg": [90.0, 89.6, 90.0]}, "gap_eV": {"r²SCAN+rVV10": 4.34, "r²SCAN": 4.36, "PBEsol": 3.81, "LDA": 3.79, "HSE06": 5.47}, "last_filled_and_first_empty_levels'_shifts_from_the_polar_phase_eV": {"HSE06": [-0.19, -0.11]}, "lowest_sites_found": [{"what": "anion vacancy", "bonded_sites": ["Ba", "Hf", "Zr"], "nearest_dopant_A": 2.0, "nearest_vacancy_A": 6.5}, {"what": "anion vacancy", "bonded_sites": ["Ba", "Hf", "Hf"], "nearest_dopant_A": 2.0, "nearest_vacancy_A": 6.5}]}, "tetragonal (P4₂/nmc)": {"search": "PET-MAD relaxed 18 starts, of which 18 kept this phase, and r²SCAN+rVV10 refined 1.", "r²SCAN+rVV10": {"a_b_c_A": [5.191, 4.934, 5.251], "angles_deg": [89.3, 89.1, 90.0], "volume_per_cation_site_A3": 33.62, "by_element": {"Ba": {"coordination": 7.5, "bond_A": 2.604, "bader_charge_e": 1.54}, "Hf": {"coordination": 6.6, "bond_A": 2.121, "bader_charge_e": 2.72}, "Zr": {"coordination": 6.7, "bond_A": 2.141, "bader_charge_e": 2.68}, "O": {"coordination": 3.3, "bond_A": 2.136, "bader_charge_e": -1.36}}, "mean_stress_in_the_plane_GPa": -5.8, "rms_shift_from_the_pure_phase_A": 0.4, "share_of_Hf_and_Zr_with_eight_bonds_of_those_that_vacancies_allow": 0.36}, "r²SCAN": {"a_b_c_A": [5.206, 4.95, 5.267], "angles_deg": [89.3, 89.1, 90.0]}, "PBEsol": {"a_b_c_A": [5.18, 4.932, 5.239], "angles_deg": [89.3, 89.1, 90.0]}, "LDA": {"a_b_c_A": [5.136, 4.892, 5.191], "angles_deg": [89.4, 89.1, 90.0]}, "gap_eV": {"r²SCAN+rVV10": 4.34, "r²SCAN": 4.35, "PBEsol": 3.85, "LDA": 3.84, "HSE06": 5.49}, "last_filled_and_first_empty_levels'_shifts_from_the_polar_phase_eV": {"HSE06": [-0.1, 0.0]}, "lowest_sites_found": [{"what": "anion vacancy", "bonded_sites": ["Ba", "Hf", "Hf", "Zr"], "nearest_dopant_A": 2.1, "nearest_vacancy_A": 5.8}, {"what": "anion vacancy", "bonded_sites": ["Ba", "Hf", "Zr", "Zr"], "nearest_dopant_A": 2.1, "nearest_vacancy_A": 5.8}]}, "best-oriented polar": {"search": "PET-MAD relaxed 17 starts, of which 17 kept this phase, and r²SCAN+rVV10 refined 1.", "r²SCAN+rVV10": {"a_b_c_A": [5.191, 4.934, 5.316], "volume_per_cation_site_A3": 34.04, "by_element": {"Ba": {"coordination": 6.7, "bond_A": 2.612, "bader_charge_e": 1.53}, "Hf": {"coordination": 6.6, "bond_A": 2.125, "bader_charge_e": 2.72}, "Zr": {"coordination": 6.4, "bond_A": 2.137, "bader_charge_e": 2.67}, "O": {"coordination": 3.2, "bond_A": 2.131, "bader_charge_e": -1.35}}, "mean_stress_in_the_plane_GPa": -0.8}, "r²SCAN": {"a_b_c_A": [5.206, 4.95, 5.331]}, "PBEsol": {"a_b_c_A": [5.18, 4.932, 5.306]}, "LDA": {"a_b_c_A": [5.136, 4.892, 5.26], "angles_deg": [90.0, 90.1, 90.0]}, "gap_eV": {"r²SCAN+rVV10": 4.3, "r²SCAN": 4.32, "PBEsol": 3.77, "LDA": 3.75, "HSE06": 5.38}, "last_filled_and_first_empty_levels'_shifts_from_the_polar_phase_eV": {"HSE06": [-0.08, -0.09]}}, "non-polar orthorhombic (Pbcn)": {"not_found": "It wasn't found without stress, so it wasn't tried as a film."}}, "r²SCAN+rVV10_structure_of_the_polar_phase": {"cell_A": [[10.382, 0.0, 0.0], [0.0, 9.869, 0.0], [-0.017, -0.03, 10.38]], "fractional_positions": {"Ba": "0.9933 0.9611 0.9948; 0.2571 0.4624 0.2440", "Hf": "0.0205 0.0152 0.4945; 0.9805 0.2449 0.7497; 0.0189 0.5132 0.5010; 0.9886 0.7403 0.2614; 0.2681 0.2415 0.5108; 0.2695 0.7427 0.4969; 0.5028 0.2353 0.2612; 0.4861 0.2437 0.7541; 0.5086 0.5116 0.9969; 0.5161 0.5165 0.4995; 0.4790 0.7465 0.2513; 0.7348 0.0163 0.7478; 0.7659 0.2458 0.9999; 0.7716 0.2446 0.5018; 0.7446 0.7364 0.0135", "Zr": "0.9802 0.2453 0.2466; 0.0117 0.5230 0.0014; 0.9874 0.7372 0.7303; 0.2335 0.0222 0.2566; 0.2347 0.0103 0.7445; 0.2552 0.2339 0.9804; 0.2319 0.5124 0.7463; 0.2689 0.7451 0.9973; 0.5154 0.0157 0.0041; 0.5196 0.0114 0.5028; 0.4842 0.7435 0.7494; 0.7420 0.0129 0.2480; 0.7315 0.5127 0.2551; 0.7333 0.5113 0.7547; 0.7646 0.7452 0.5035", "O": "0.1413 0.1665 0.1322; 0.1260 0.1685 0.3777; 0.1266 0.1520 0.6226; 0.1212 0.1575 0.8633; 0.0367 0.4212 0.1755; 0.1878 0.4194 0.4829; 0.0563 0.4257 0.6991; 0.1873 0.4241 0.9525; 0.1086 0.6894 0.1101; 0.1211 0.6500 0.3780; 0.1322 0.6539 0.6199; 0.1168 0.6567 0.8673; 0.0596 0.9303 0.2459; 0.1966 0.9283 0.4554; 0.0601 0.9193 0.6932; 0.2095 0.9150 0.9204; 0.3836 0.1402 0.1269; 0.3764 0.1111 0.3749; 0.3856 0.1094 0.6253; 0.3734 0.1022 0.8713; 0.4283 0.3471 0.4252; 0.3130 0.3335 0.6986; 0.4297 0.3410 0.9333; 0.3878 0.6243 0.1150; 0.3800 0.6164 0.3804; 0.3797 0.6039 0.6238; 0.3676 0.6064 0.8707; 0.3194 0.8585 0.1769; 0.4352 0.8489 0.4276; 0.3196 0.8394 0.6785; 0.4515 0.8409 0.9323; 0.6334 0.1485 0.1274; 0.6280 0.1474 0.3794; 0.6331 0.1544 0.6273; 0.6162 0.1483 0.8794; 0.5343 0.4140 0.1818; 0.6778 0.4110 0.4315; 0.5643 0.4173 0.6863; 0.6809 0.4183 0.9359; 0.6237 0.6430 0.1318; 0.6193 0.6533 0.3774; 0.6315 0.6484 0.6282; 0.6155 0.6479 0.8785; 0.5730 0.9124 0.1799; 0.6894 0.9153 0.4314; 0.5682 0.9154 0.6814; 0.7080 0.9185 0.9358; 0.8750 0.1183 0.1278; 0.8734 0.1061 0.3767; 0.8818 0.1054 0.6211; 0.8580 0.1254 0.8638; 0.7967 0.3404 0.1862; 0.9325 0.3461 0.4310; 0.8128 0.3442 0.6766; 0.9236 0.3586 0.9236; 0.8679 0.6065 0.1252; 0.8676 0.6086 0.3746; 0.8782 0.6005 0.6240; 0.8701 0.6502 0.8818; 0.8265 0.8453 0.1732; 0.9396 0.8336 0.4557; 0.8155 0.8421 0.6898"}}, "notes_on_the_results": {"doubts": ["The cell that is listed as tetragonal is so only on average. It has distorted with the cell's own period, and only 36% of the Hf and Zr that could have eight bonds keep them. An undistorted tetragonal phase would lie higher."]}, "run_times": ["one phase's search with PET-MAD, and its r²SCAN+rVV10 relaxations in our DFT code, 4 runs (94 atoms): 1,306 to 2,038 s each on 4 vCPUs (AMD EPYC).", "one phase's search with PET-MAD, and its r²SCAN+rVV10 relaxations in our DFT code, 6 runs (94 atoms): 1,287 to 5,390 s each on 8 vCPUs (AMD EPYC).", "tighter r²SCAN+rVV10 relaxations of the phases in our DFT code, 6 runs (94 atoms): 57 to 125 s each on 8 vCPUs (AMD EPYC 9755, Intel Xeon).", "one phase's r²SCAN+rVV10 relaxations in our DFT code as a clamped film, with starts and steps from PET-MAD, 5 runs (94 atoms): 127 to 206 s each on 8 vCPUs (AMD EPYC, AMD EPYC 9755, Intel Xeon).", "r²SCAN+rVV10 single points in our DFT code, with a search for lower electronic states and Bader charges (94 atoms): 1,663 s on 8 vCPUs (AMD EPYC 9755).", "the phases, bands and saddle relaxed again in r²SCAN, in our DFT code, with steps from PET-MAD (94 atoms): 1,022 s on 8 vCPUs (AMD EPYC 9755).", "tighter r²SCAN relaxations of the phases in our DFT code (94 atoms): 381 s on 8 vCPUs (AMD EPYC 9755).", "r²SCAN single points in our DFT code, with a search for lower electronic states (94 atoms): 678 s on 8 vCPUs (AMD EPYC 9755).", "the phases, bands and saddle relaxed again in PBEsol, in our DFT code, with steps from PET-MAD (94 atoms): 1,173 s on 8 vCPUs (AMD EPYC 9755).", "tighter PBEsol relaxations of the phases in our DFT code (94 atoms): 229 s on 8 vCPUs (AMD EPYC 9755).", "PBEsol single points in our DFT code, with a search for lower electronic states (94 atoms): 216 s on 8 vCPUs (AMD EPYC 9755).", "the phases, bands and saddle relaxed again in LDA, in our DFT code, with steps from PET-MAD (94 atoms): 816 s on 8 vCPUs (AMD EPYC 9755).", "tighter LDA relaxations of the phases in our DFT code (94 atoms): 200 s on 8 vCPUs (AMD EPYC 9755).", "LDA single points in our DFT code, with a search for lower electronic states (94 atoms): 157 s on 8 vCPUs (AMD EPYC 9755).", "HSE06 single points in our DFT code, with a search for lower electronic states, 2 runs (94 atoms): 13 to 65 s each on one H100."]}